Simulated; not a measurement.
{"formula": "BaZrS3", "space_group": "Pnma", "property": "shifts of the vibrations at Γ with pressure", "method": {"name": "harmonic modes at Γ, from force constants by displacements in r²SCAN+rVV10, in cells with 2% less and more volume, with the shape and atoms relaxed", "program": "The DFT code, with our own scripts for the modes and their slopes", "known_error": "In our tests on 14 insulators without moments, half of 62 measured slopes, all under 10 cm⁻¹ per GPa, were met within 0.4, and nine in ten within 1.1."}, "notes": ["A Grüneisen parameter is −d ln ν/d ln V, and a slope is that times the frequency over the bulk modulus, both at zero pressure and 0 K.", "In our tests, two codes' Grüneisen parameters differed by up to 0.15 for lines above 170 cm⁻¹, and mostly by up to 0.4 for those from 90 to 150, and none under 90 was compared. For a line near 90 cm⁻¹ that pressure softens fast, they were −5.9 and −4.4.", "Polar modes are taken at their transverse frequencies.", "The remaining notes are on the crystal's structure and ground state.", "The gap in r²SCAN+rVV10 is typically 20 to 30% too narrow, by our tests."], "structure": {"cell": {"a": 7.098, "b": 9.993, "c": 7.011}, "sites": [["Ba", "4c", 0.0467, 0.25, 0.4902], ["Zr", "4a", 0, 0, 0], ["S", "4c", 0.4951, 0.25, 0.5633], ["S", "8d", 0.2105, 0.533, 0.7105]], "relaxed_in": "r²SCAN+rVV10", "starting_structure": "a calculated one from the Materials Project"}, "values": {"highest_mode_slope_cm-1_per_GPa": 6.8, "highest_mode_gruneisen_parameter": 1.24, "least_gruneisen_parameter_of_modes_from_50_cm-1": 0.8, "modes": [{"frequency_cm-1": 54, "symmetry": "Au", "allowed_in": "neither Raman nor infrared", "gruneisen_parameter": 1.9, "slope_cm-1_per_GPa": 1.3, "kinetic_energy_and_motion": "Ba 52%, Zr 33%, S 15%"}, {"frequency_cm-1": 54, "symmetry": "B2u", "allowed_in": "infrared", "gruneisen_parameter": 2.2, "slope_cm-1_per_GPa": 1.5, "kinetic_energy_and_motion": "Zr 84%"}, {"frequency_cm-1": 58, "symmetry": "Ag", "allowed_in": "Raman", "gruneisen_parameter": 1.4, "slope_cm-1_per_GPa": 1.0, "kinetic_energy_and_motion": "Ba 90%"}, {"frequency_cm-1": 63, "symmetry": "B1u", "allowed_in": "infrared", "gruneisen_parameter": 0.8, "slope_cm-1_per_GPa": 0.6, "kinetic_energy_and_motion": "Ba 83%"}, {"frequency_cm-1": 65, "symmetry": "Au", "allowed_in": "neither Raman nor infrared", "gruneisen_parameter": 2.5, "slope_cm-1_per_GPa": 2.1, "kinetic_energy_and_motion": "Zr 61%, Ba 33%"}, {"frequency_cm-1": 65, "symmetry": "B2g", "allowed_in": "Raman", "gruneisen_parameter": 1.6, "slope_cm-1_per_GPa": 1.3, "kinetic_energy_and_motion": "Ba 94%"}, {"frequency_cm-1": 67, "symmetry": "B3u", "allowed_in": "infrared", "gruneisen_parameter": 1.6, "slope_cm-1_per_GPa": 1.4, "kinetic_energy_and_motion": "Ba 86%"}, {"frequency_cm-1": 71, "symmetry": "Au", "allowed_in": "neither Raman nor infrared", "gruneisen_parameter": 1.5, "slope_cm-1_per_GPa": 1.4, "kinetic_energy_and_motion": "Zr 92%"}, {"frequency_cm-1": 72, "symmetry": "B1u", "allowed_in": "infrared", "gruneisen_parameter": 3.1, "slope_cm-1_per_GPa": 2.8, "kinetic_energy_and_motion": "Zr 67%, Ba 27%"}, {"frequency_cm-1": 78, "symmetry": "Ag", "allowed_in": "Raman", "gruneisen_parameter": 2.1, "slope_cm-1_per_GPa": 2.1, "kinetic_energy_and_motion": "Ba 76%, S 24%"}, {"frequency_cm-1": 79, "symmetry": "B3g", "allowed_in": "Raman", "gruneisen_parameter": 2.2, "slope_cm-1_per_GPa": 2.3, "kinetic_energy_and_motion": "Ba 99%"}, {"frequency_cm-1": 80, "symmetry": "B3u", "allowed_in": "infrared", "gruneisen_parameter": 2.5, "slope_cm-1_per_GPa": 2.6, "kinetic_energy_and_motion": "Zr 65%, Ba 29%"}, {"frequency_cm-1": 83, "symmetry": "B2g", "allowed_in": "Raman", "gruneisen_parameter": 1.6, "slope_cm-1_per_GPa": 1.7, "kinetic_energy_and_motion": "Ba 95%"}, {"frequency_cm-1": 84, "symmetry": "B1g", "allowed_in": "Raman", "gruneisen_parameter": 0.9, "slope_cm-1_per_GPa": 1.0, "kinetic_energy_and_motion": "Ba 66%, S 34%"}, {"frequency_cm-1": 84, "symmetry": "B2u", "allowed_in": "infrared", "gruneisen_parameter": 2.0, "slope_cm-1_per_GPa": 2.2, "kinetic_energy_and_motion": "Zr 65%, Ba 23%"}, {"frequency_cm-1": 92, "symmetry": "B2g", "allowed_in": "Raman", "gruneisen_parameter": 1.5, "slope_cm-1_per_GPa": 1.7, "kinetic_energy_and_motion": "S 96%"}, {"frequency_cm-1": 98, "symmetry": "Ag", "allowed_in": "Raman", "gruneisen_parameter": 1.3, "slope_cm-1_per_GPa": 1.6, "kinetic_energy_and_motion": "S 77%, Ba 23%"}, {"frequency_cm-1": 112, "symmetry": "B1g", "allowed_in": "Raman", "gruneisen_parameter": 2.2, "slope_cm-1_per_GPa": 3.2, "kinetic_energy_and_motion": "S 71%, Ba 29%"}, {"frequency_cm-1": 115, "symmetry": "B2u", "allowed_in": "infrared", "gruneisen_parameter": 3.0, "slope_cm-1_per_GPa": 4.4, "kinetic_energy_and_motion": "S 74%"}, {"frequency_cm-1": 116, "symmetry": "B1u", "allowed_in": "infrared", "gruneisen_parameter": 3.1, "slope_cm-1_per_GPa": 4.6, "kinetic_energy_and_motion": "S 71%, Ba 24%"}, {"frequency_cm-1": 116, "symmetry": "B3u", "allowed_in": "infrared", "gruneisen_parameter": 2.7, "slope_cm-1_per_GPa": 4.0, "kinetic_energy_and_motion": "S 68%, Ba 26%"}, {"frequency_cm-1": 118, "symmetry": "Au", "allowed_in": "neither Raman nor infrared", "gruneisen_parameter": 1.5, "slope_cm-1_per_GPa": 2.2, "kinetic_energy_and_motion": "S 93%"}, {"frequency_cm-1": 135, "symmetry": "B1u", "allowed_in": "infrared", "gruneisen_parameter": 1.0, "slope_cm-1_per_GPa": 1.8, "kinetic_energy_and_motion": "S 90%"}, {"frequency_cm-1": 137, "symmetry": "B3u", "allowed_in": "infrared", "gruneisen_parameter": 1.0, "slope_cm-1_per_GPa": 1.8, "kinetic_energy_and_motion": "S 93%"}, {"frequency_cm-1": 140, "symmetry": "B2u", "allowed_in": "infrared", "gruneisen_parameter": 2.6, "slope_cm-1_per_GPa": 4.7, "kinetic_energy_and_motion": "S 79%"}, {"frequency_cm-1": 144, "symmetry": "Ag", "allowed_in": "Raman", "gruneisen_parameter": 1.6, "slope_cm-1_per_GPa": 2.9, "kinetic_energy_and_motion": "S 97%"}, {"frequency_cm-1": 153, "symmetry": "Au", "allowed_in": "neither Raman nor infrared", "gruneisen_parameter": 1.9, "slope_cm-1_per_GPa": 3.7, "kinetic_energy_and_motion": "S 83%"}, {"frequency_cm-1": 157, "symmetry": "B1u", "allowed_in": "infrared", "gruneisen_parameter": 1.6, "slope_cm-1_per_GPa": 3.1, "kinetic_energy_and_motion": "S 79%"}, {"frequency_cm-1": 161, "symmetry": "B3u", "allowed_in": "infrared", "gruneisen_parameter": 1.9, "slope_cm-1_per_GPa": 3.9, "kinetic_energy_and_motion": "S 69%, Zr 27%"}, {"frequency_cm-1": 166, "symmetry": "B3g", "allowed_in": "Raman", "gruneisen_parameter": 1.0, "slope_cm-1_per_GPa": 2.1, "kinetic_energy_and_motion": "S 100%"}, {"frequency_cm-1": 168, "symmetry": "Ag", "allowed_in": "Raman", "gruneisen_parameter": 1.4, "slope_cm-1_per_GPa": 3.1, "kinetic_energy_and_motion": "S 94%"}, {"frequency_cm-1": 176, "symmetry": "B3u", "allowed_in": "infrared", "gruneisen_parameter": 1.84, "slope_cm-1_per_GPa": 4.1, "kinetic_energy_and_motion": "S 70%, Zr 21%"}, {"frequency_cm-1": 176, "symmetry": "B2g", "allowed_in": "Raman", "gruneisen_parameter": 1.24, "slope_cm-1_per_GPa": 2.8, "kinetic_energy_and_motion": "S 97%"}, {"frequency_cm-1": 179, "symmetry": "B1g", "allowed_in": "Raman", "gruneisen_parameter": 1.71, "slope_cm-1_per_GPa": 3.9, "kinetic_energy_and_motion": "S 95%"}, {"frequency_cm-1": 182, "symmetry": "B1u", "allowed_in": "infrared", "gruneisen_parameter": 1.5, "slope_cm-1_per_GPa": 3.5, "kinetic_energy_and_motion": "S 97%"}, {"frequency_cm-1": 209, "symmetry": "B2g", "allowed_in": "Raman", "gruneisen_parameter": 0.92, "slope_cm-1_per_GPa": 2.5, "kinetic_energy_and_motion": "S 98%"}, {"frequency_cm-1": 213, "symmetry": "B3g", "allowed_in": "Raman", "gruneisen_parameter": 1.25, "slope_cm-1_per_GPa": 3.4, "kinetic_energy_and_motion": "S 99%"}, {"frequency_cm-1": 217, "symmetry": "Ag", "allowed_in": "Raman", "gruneisen_parameter": 1.23, "slope_cm-1_per_GPa": 3.4, "kinetic_energy_and_motion": "S 98%"}, {"frequency_cm-1": 222, "symmetry": "B2u", "allowed_in": "infrared", "gruneisen_parameter": 1.44, "slope_cm-1_per_GPa": 4.1, "kinetic_energy_and_motion": "Zr 93%; stretches Zr–S"}, {"frequency_cm-1": 222, "symmetry": "Au", "allowed_in": "neither Raman nor infrared", "gruneisen_parameter": 1.44, "slope_cm-1_per_GPa": 4.1, "kinetic_energy_and_motion": "Zr 92%; stretches Zr–S"}, {"frequency_cm-1": 226, "symmetry": "B2g", "allowed_in": "Raman", "gruneisen_parameter": 1.15, "slope_cm-1_per_GPa": 3.3, "kinetic_energy_and_motion": "S 98%"}, {"frequency_cm-1": 226, "symmetry": "B1u", "allowed_in": "infrared", "gruneisen_parameter": 1.23, "slope_cm-1_per_GPa": 3.5, "kinetic_energy_and_motion": "Zr 92%; stretches Zr–S"}, {"frequency_cm-1": 229, "symmetry": "B1u", "allowed_in": "infrared", "gruneisen_parameter": 1.06, "slope_cm-1_per_GPa": 3.1, "kinetic_energy_and_motion": "Zr 85%"}, {"frequency_cm-1": 231, "symmetry": "B3u", "allowed_in": "infrared", "gruneisen_parameter": 1.11, "slope_cm-1_per_GPa": 3.3, "kinetic_energy_and_motion": "Zr 76%, S 23%"}, {"frequency_cm-1": 253, "symmetry": "B3u", "allowed_in": "infrared", "gruneisen_parameter": 0.88, "slope_cm-1_per_GPa": 2.8, "kinetic_energy_and_motion": "Zr 62%, S 37%"}, {"frequency_cm-1": 286, "symmetry": "B2u", "allowed_in": "infrared", "gruneisen_parameter": 2.42, "slope_cm-1_per_GPa": 8.8, "kinetic_energy_and_motion": "S 96%; stretches Zr–S"}, {"frequency_cm-1": 289, "symmetry": "Au", "allowed_in": "neither Raman nor infrared", "gruneisen_parameter": 2.57, "slope_cm-1_per_GPa": 9.5, "kinetic_energy_and_motion": "S 95%; stretches Zr–S"}, {"frequency_cm-1": 291, "symmetry": "B3u", "allowed_in": "infrared", "gruneisen_parameter": 2.24, "slope_cm-1_per_GPa": 8.3, "kinetic_energy_and_motion": "S 96%; stretches Zr–S"}, {"frequency_cm-1": 291, "symmetry": "B3g", "allowed_in": "Raman", "gruneisen_parameter": 2.29, "slope_cm-1_per_GPa": 8.5, "kinetic_energy_and_motion": "S 100%; stretches Zr–S"}, {"frequency_cm-1": 292, "symmetry": "B1g", "allowed_in": "Raman", "gruneisen_parameter": 2.43, "slope_cm-1_per_GPa": 9.1, "kinetic_energy_and_motion": "S 100%; stretches Zr–S"}, {"frequency_cm-1": 292, "symmetry": "Au", "allowed_in": "neither Raman nor infrared", "gruneisen_parameter": 2.43, "slope_cm-1_per_GPa": 9.1, "kinetic_energy_and_motion": "S 96%; stretches Zr–S"}, {"frequency_cm-1": 298, "symmetry": "B1u", "allowed_in": "infrared", "gruneisen_parameter": 2.19, "slope_cm-1_per_GPa": 8.3, "kinetic_energy_and_motion": "S 96%; stretches Zr–S"}, {"frequency_cm-1": 300, "symmetry": "B2u", "allowed_in": "infrared", "gruneisen_parameter": 2.24, "slope_cm-1_per_GPa": 8.6, "kinetic_energy_and_motion": "S 96%; stretches Zr–S"}, {"frequency_cm-1": 305, "symmetry": "Ag", "allowed_in": "Raman", "gruneisen_parameter": 2.27, "slope_cm-1_per_GPa": 8.8, "kinetic_energy_and_motion": "S 100%; stretches Zr–S"}, {"frequency_cm-1": 395, "symmetry": "B1g", "allowed_in": "Raman", "gruneisen_parameter": 1.32, "slope_cm-1_per_GPa": 6.6, "kinetic_energy_and_motion": "S 99%; stretches Zr–S"}, {"frequency_cm-1": 409, "symmetry": "B2g", "allowed_in": "Raman", "gruneisen_parameter": 1.31, "slope_cm-1_per_GPa": 6.8, "kinetic_energy_and_motion": "S 100%; stretches Zr–S"}, {"frequency_cm-1": 428, "symmetry": "B3g", "allowed_in": "Raman", "gruneisen_parameter": 1.24, "slope_cm-1_per_GPa": 6.8, "kinetic_energy_and_motion": "S 100%; stretches Zr–S"}], "bulk_modulus_GPa": 78, "percent_change_of_axes_for_1_percent_of_volume": {"a": 0.36, "b": 0.29, "c": 0.35}}, "ground_state": {"method": "r²SCAN+rVV10", "program": "dft", "energy_above_hull_meV_per_atom": 0, "magnetic_order": "none"}, "notes_on_the_results": {"notes": ["A separate calculation of its harmonic spectrum, by frozen waves, found no imaginary mode at its own wavevectors."]}, "run_times": {"this_property": ["r²SCAN+rVV10 relaxation in a fixed cell, 8 runs (20 atoms, 90 k-points): from 10 s (1 step) to 24 s (4 steps) on 16 vCPUs (AMD EPYC), summing to 2.3 min.", "r²SCAN+rVV10 finite-difference Γ-point phonons with their ground state (20 atoms, 72 k-points): 3.2 min on 16 vCPUs (AMD EPYC).", "r²SCAN+rVV10 finite-difference Γ-point phonons with their ground state, 3 runs (20 atoms, 200 k-points): 6.5 to 7.8 min each on 16 vCPUs (AMD EPYC), summing to 22 min.", "Together these used 7.3 vCPU-hours."]}}